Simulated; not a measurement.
{"step": "SiH3SiH* → SiH3* + SiH*", "face": "CoSi₂(110)", "about": "Part of a network of reactions for the thermal atomic layer deposition of CoSi2 on itself. The slab was cut from the crystal at rev-vdW-DF2's lattice (a = 5.349 Å), and is 7.6 Å thick, with its lowest 60% of atoms held and Co and Si outermost. In rev-vdW-DF2 its surface energy is 16% above that of the lowest face that was tried, (111), at chemical potentials midway between those of the film's equilibria with its two neighbouring solids. In rev-vdW-DF2's tests of this slab with Cl, CO and an adatom, a finer k-mesh than the energies' moved an energy of adsorption by up to 0.03 eV (1.8%), a wider cell (where the site was the same) by 0.02 eV (1.3%), and more held layers by 0.03 eV (1.8%), where the percentages are of those energies' mean size.", "method": "Plane-wave PAW DFT in our DFT code. rev-vdW-DF2 made the structures and vibrations, from starts that learned potentials proposed, and r²SCAN+rVV10, optB88-vdW and RPBE are single points on those structures. optB88-vdW is close kin to rev-vdW-DF2, so their agreement shows little, and RPBE has no dispersion, so it binds large fragments too weakly. A star marks what is adsorbed. Each fragment is alone in its cell on a clean face, where a film that grows is crowded and rough. Energies are electronic, with no zero-point energy unless they say so. The slab is Co30Si60, with its lowest 54 atoms held, in a cell of 1.21 nm² by 25 Å, with a dipole correction. Its k-mesh is 2×2 shifted for structures and 3×3 shifted for energies, which are extrapolated from a Gaussian smearing of 0.2 eV. Each energy had a search for lower electronic states. rev-vdW-DF2's also tested for a magnet, and the other methods have spin only where it found one. Wavenumbers are with the slab held still, so by the reduced mass the stretch of a bond to one of its atoms is too low, by up to about half where that atom is much the lighter. Reactants and products are each at their lowest found, and apart, from runs that aren't among those timed here. Atoms count as bonded within 1.22 times the sum of their covalent radii plus 0.1 Å, and hollows of different stacking aren't told apart.", "search": "The learned potential PET-MAD began 18 scans and 40 guesses with the bonds half made, and refined the lowest, which it also tried at 24 other places. Another learned potential climbed from 32 copies of the lowest tops. A second search began from a low pose of SiH3SiH* that DFT had relaxed. DFT tried 3 of the lowest paths, and a lower one may exist. Moves between sites and conformers are taken to be faster than the step. One calculator jumped between all these structures, which is the likely cause of any warning on its trajectory's energy.", "known_errors": ["Against 15 barriers of small molecules on Ru, Rh, Ir and NiAl, derived from measurements (three are those of functionals that match molecular beams, one of them RPBE), the mean absolute error was 0.41 eV (46% of the mean size) in rev-vdW-DF2, 0.50 (55%) in r²SCAN+rVV10, 0.35 (39%) in optB88-vdW and 0.16 (18%) in RPBE. On average rev-vdW-DF2 put the 7 from the gas 0.56 eV (77%) too low, the 5 splittings on the surface 0.29 eV (31%) too low and the 3 recombinations 0.28 eV (22%) too high. In rev-vdW-DF2, 29 differences between them of over 0.2 eV (0.87 on average) were 58% off, and 86% had the right sign. So rev-vdW-DF2 missed our pass mark (0.2 eV and 25%, with differences under 50% off and 85% right in sign). RPBE met it. Trends between faces are barely tested. No measured case had a halogen, a precursor or a large ligand, or was on Mo or a silicide.", "A random 162 steps were searched again on PET-MAD alone, about three times as hard and from another seed. In rev-vdW-DF2 its top was over 0.1 eV lower (about 14% of a typical barrier) in 24, and that much higher in 11. Only 10 of the lower ones were converged saddles that lead to the products, and those were at most 0.5 eV lower.", "As a test of the program alone, VASP made r²SCAN+rVV10 single points on the same structures for 1099 steps of smaller fragments without spin. Its barriers differed from our DFT code's by a mean 0.004 eV (0.6% of their mean size), and by at most 0.03."], "outcome": "The top is a saddle that was converged on DFT's forces, with a negative curvature along its mode. DFT relaxations from its two sides gave the structures before and after it. Those could stop at 0.05 eV/Å, so either may be a shelf and no true minimum.", "top_above_the_reactants_eV": {"rev-vdW-DF2": 1.02, "r²SCAN+rVV10": 1.16, "optB88-vdW": 0.93, "RPBE": 0.9, "range": "0.26 eV, 26% of their mean size (0.23 eV without RPBE)"}, "reaction_energy_eV": {"rev-vdW-DF2": -0.21, "r²SCAN+rVV10": -0.38, "optB88-vdW": -0.13, "RPBE": -0.29, "range": "0.25 eV, 99% of their mean size (0.25 eV without RPBE)", "signs": "agree"}, "rates": {"about": "By transition-state theory, at kT/h over the highest in free energy of the top and the two sides, with no tunnelling, diffusion or count of equivalent paths. Where two fragments meet, a constant is per site, and is to be multiplied by both coverages. The adsorbate's atoms vibrate harmonically on a rigid slab, with imaginary modes and those under 50 cm⁻¹ raised to that, which understates the entropy of what is loosely bound.", "°C": [200, 300, 400], "forward": {"rev-vdW-DF2_zero_point_change_to_the_top_eV": 0.0, "rev-vdW-DF2_prefactor_over_the_top_at_300_°C_per_s": "4.8e+13", "log10_rate_constant_per_s": {"rev-vdW-DF2": [2.8, 4.7, 6.1], "r²SCAN+rVV10": [1.3, 3.5, 5.1], "optB88-vdW": [3.8, 5.6, 6.8], "RPBE": [4.0, 5.8, 7.0], "range": [2.7, 2.3, 1.9], "range_without_RPBE": [2.5, 2.1, 1.7]}}, "backward": {"rev-vdW-DF2_zero_point_change_to_the_top_eV": -0.03, "rev-vdW-DF2_prefactor_over_the_top_at_300_°C_per_s": "4.8e+13", "log10_rate_constant_per_s": {"rev-vdW-DF2": [0.8, 3.1, 4.7], "r²SCAN+rVV10": [-2.5, 0.4, 2.4], "optB88-vdW": [2.7, 4.6, 6.0], "RPBE": [1.2, 3.5, 5.0], "range": [5.2, 4.2, 3.6], "range_without_RPBE": [5.2, 4.2, 3.6]}}}, "in_rev-vdW-DF2": {"apart": {"SiH3SiH*": "Si to 1 Co and 2 Si (×2); H to 1 Co", "SiH3*": "Si to 1 Co and 1 Si; H to 1 Co", "SiH*": "Si to 2 Co and 4 Si"}, "along_the_path": {"before": {"eV_against_the_top_on_the_structures_mesh": -0.17, "parting_Si1–Si3_Å": 2.35, "bonded": "Si to 1 Co and 2 Si"}, "top": {"eV_against_the_top_on_the_structures_mesh": 0.0, "parting_Si1–Si3_Å": 2.4, "bonded": "Si to 1 Co and 2 Si"}, "after": {"eV_against_the_top_on_the_structures_mesh": -0.75, "parting_Si1–Si3_Å": 3.47, "bonded": "Si to 2 Co and 4 Si; Si to 1 Co"}}, "at_the_top": {"bonds_to_the_slab_Å": {"Si1–Co(s)": [2.27], "Si1–Si(s)": [2.47, 2.49]}, "own_bonds_Å": {"Si1–H2": 1.49, "Si1–Si3": 2.4, "Si3–H4": 1.5, "Si3–H5": 1.49, "Si3–H6": 1.5}, "bader_charge_e": 0.11, "bader_charges_e": {"Si1": 0.67, "H2": -0.59, "Si3": 1.94, "H4": -0.63, "H5": -0.65, "H6": -0.63}, "work_function_eV": {"clean": 5.09, "with_it": 4.86}, "d_band_centre_of_the_bonded_atoms_when_clean_eV": -1.17, "largest_move_of_a_slab_atom_Å": 0.18, "wavenumbers_cm-1": "78i 48 95 119 169 282 324 396 418 459 572 806 885 910 2117 2132 2137 2165", "structure_Å": "Si1 0.00 0.00 1.60; H2 1.06 0.39 2.57; Si3 -1.80 -0.64 3.06; H4 -1.20 -1.73 3.89; H5 -3.12 -1.12 2.56; H6 -2.04 0.59 3.88; Co(s) -1.59 -0.53 0.07; Si(s) -0.84 1.78 0.08; Si(s) 0.44 -1.89 0.08"}}, "run_times": ["a search for a fragment's poses with the learned potential PET-MAD (96 atoms): 422 s on 16 vCPUs (Intel Xeon).", "a search for a step's saddles with the learned potential PET-MAD, 2 runs (96 atoms): 960 to 1,941 s each on 16 vCPUs (AMD EPYC).", "rev-vdW-DF2 search for a saddle and its ends in our DFT code, with the learned potential PET-MAD choosing the steps, 3 runs (96 atoms): 615 to 1,340 s each on 16 vCPUs (AMD EPYC, Intel Xeon).", "rev-vdW-DF2 relaxation of a slab in our DFT code (90 atoms): 25 s on 16 vCPUs (AMD EPYC).", "rev-vdW-DF2 single point on a slab in our DFT code, with a search for lower electronic states, 3 runs (90 to 96 atoms): 59 to 470 s each on 16 vCPUs (AMD EPYC, Intel Xeon).", "r²SCAN+rVV10 single point on a slab in our DFT code, with a search for lower electronic states, 2 runs (90 to 96 atoms): 132 to 187 s each on 16 vCPUs (AMD EPYC).", "optB88-vdW single point on a slab in our DFT code, with a search for lower electronic states, 2 runs (90 to 96 atoms): 52 to 154 s each on 16 vCPUs (AMD EPYC, Intel Xeon).", "RPBE single point on a slab in our DFT code, with a search for lower electronic states, 2 runs (90 to 96 atoms): 38 to 47 s each on 16 vCPUs (AMD EPYC, Intel Xeon).", "searches for saddles and their ends with a learned potential, and not DFT (96 atoms): 23 s on one shared H100.", "rev-vdW-DF2 force constants of an adsorbate by finite differences in our DFT code (96 atoms): 466 s on 16 vCPUs (AMD EPYC)."]}